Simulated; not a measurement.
{"formula": "CoNiPd2", "space_group": "P-1", "property": "Bader charges", "method": {"name": "r²SCAN, with Bader's analysis of the density", "program": "our DFT code", "known_error": "In our tests on over 100 crystals, our DFT code's and VASP's mean charges of an element differed by 0.01 e in the median, and by about 0.3 e at most, in perchlorates, where our DFT code's match a calculation with all the electrons."}, "notes": ["A Bader charge is not an oxidation state: in a salt it's usually smaller, and in an alloy it also counts how the atoms share the space.", "Our own script averages the atoms' charges, and gives any maximum of the density on a bond between two like atoms of a non-metal or metalloid to those atoms.", "Electrons between the atoms, as in an electride, count as an atom's unless the density has a maximum there.", "The remaining notes are on the crystal's structure and ground state.", "r²SCAN puts the magnetic metals Cr, Fe and Co too low in energy beside many of their compounds, so one that has been made can seem unstable, most of all where that element is among its competing phases.", "r²SCAN can give a metal moments that are too large, or that the real one lacks, and can choose the wrong order."], "values": {"mean_charges_e": {"Co": 0.43, "Ni": 0.16, "Pd": -0.3}, "mean_basin_volumes_Å3": {"Co": 10.7, "Ni": 11.0, "Pd": 15.3}}, "structure": {"cell": {"a": 4.737, "b": 5.207, "c": 5.206, "alpha": 63.26, "beta": 84.92, "gamma": 66.66}, "sites": [["Co", "2i", 0.2195, 0.0024, 0.3602], ["Ni", "2i", 0.2211, 0.5037, 0.8605], ["Pd", "2i", 0.2715, 0.9796, 0.8642], ["Pd", "2i", 0.2718, 0.4779, 0.3628]], "relaxed_in": "r²SCAN", "starting_structure": "a calculated one from the Alexandria database"}, "ground_state": {"method": "r²SCAN", "program": "our DFT code", "energy_above_hull_meV_per_atom": 49, "magnetic_order": "ferromagnetic"}, "run_times": {"this_property": ["Our DFT code, r²SCAN single point with Bader charges (8 atoms, 880 k-points, spin-polarised): 4.0 min on 16 vCPUs (Intel Xeon)."]}}